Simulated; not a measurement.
{"title": "First ligand exchange, on TiN(111), with a full layer of O in the places of the next N, and H on one O in three: TiCl₄ binds at O–H and loses Cl as HCl", "sort": "first ligand exchange", "process": "Steps of this sort occur in a precursor's half-cycle of atomic layer deposition. These molecules and this surface are one of many combinations that were calculated for comparison, and need not be a working process.", "equation": "O–H* + TiCl₄ → O–TiCl₃* + HCl", "notation": "A star marks what is bound to the surface.", "surface": "TiN(111), with a full layer of O in the places of the next N, and H on one O in three", "molecules": ["TiCl₄, titanium tetrachloride", "HCl, hydrogen chloride"], "series": [{"series": "on several surfaces: TiCl₄ binds at X–H and loses Cl as HCl", "what_changes": "the surface", "here": "TiN(111), with a full layer of O in the places of the next N, and H on one O in three"}, {"series": "on TiN(111), with a full layer of O in the places of the next N, and H on one O in three: MCl₄ binds at O–H and loses Cl as HCl", "what_changes": "the central atom M", "here": "Ti"}, {"series": "on TiN(111), with a full layer of O in the places of the next N, and H on one O in three: TiL₄ binds at O–H and loses L as HL", "what_changes": "the ligand L", "here": "Cl"}], "method": {"slab": "The slab was cut from the bulk crystal, with 7 atomic layers, of which 4 are Ti. The lowest 3 are held at the bulk's places. A held layer of O covers its back. The cell has r²SCAN+rVV10's own lattice constants. The full, ordered layer is an idealised ending. For this record DFT relaxed all but the 48 held atoms of the slab's 112 (Ti₄₈N₃₆H₄O₂₄), in a periodic cell of 10.35 by 10.35 Å at 120° (0.93 nm²) that is 27.5 Å high.", "dft": "Plane-wave PAW DFT in our DFT code, with a cutoff of 540 eV (around which the plane waves fade out), a 3×3 mesh of k-points shifted from Γ by 0.5 and 0.5 of a step, Gaussian smearing of 0.2 eV and a dipole correction. Each gas is one molecule in a box, at the same cutoff. Structures were converged on r²SCAN+rVV10's own forces, to 0.03 eV/Å unless a doubt says otherwise, by our optimiser, in which a learned potential only chooses the next point. Each energy is then a single point with a search for lower electronic states, magnetic ones included. The values in rev-vdW-DF2 and RPBE are such single points on r²SCAN+rVV10's structures, and not those methods' own minima or saddles. RPBE has no dispersion term, so can put a state that dispersion binds, as it does a large adsorbed molecule, far too high.", "search": "Paths were searched with the potential PET-MAD (PET-MAD-S 1.6, learned from r²SCAN without spin), with D3(BJ) added. From 6 choices of reacting atoms it relaxed 193 poses with the bonds half made, tried to climb from 6 of them to saddles, and drove the bonds from 20 other starts, and found 12 paths, repeats included. The choices were of these sorts: at an OH bonded to three Ti, with that group's own hydrogen; at an O atom bonded to three Ti, with the proton of a neighbour, an OH bonded to three Ti; at an OH bonded to three Ti, with that group's own hydrogen, from a start that also touches an O atom bonded to three Ti. A second learned potential made 126 further searches for saddles and relaxed 200 poses of the adsorbed gas. The path that is given began as the second potential's proposal. 6 of the lowest paths were then tried in DFT. The record gives one that runs downhill from the gas if there is one, and otherwise the lowest, preferring those without side reactions. Each saddle has a negative curvature in DFT, and was followed down on both sides. A lower path, or another reaction altogether, may exist. Any barrier between the gas and the path's start wasn't searched for in DFT.", "zero_point_terms": "They are harmonic, from the vibrations of 13 atoms at and around the reacting bonds, with all the others held. Each is for r²SCAN+rVV10's own states, and needn't suit a method whose value is between others.", "warnings": "The optimiser's points go through the program's interface for dynamics, which can warn of a trajectory's energy whenever the search jumps to an unrelated structure. A real change of electronic state at a given structure shows against its single point, and is then listed as a doubt."}, "known_errors": ["This sort of step missed our check against measurements. Against 4 measured apparent activation energies, of silanes with silica's OH and of water with Al–CH₃, with zero-point terms added, r²SCAN+rVV10 was off by 0.27 eV on average (31% of their mean size), and too low in 2. On the same structures the error was 0.26 eV (30%) in HSE06-D3(BJ), 0.28 eV (33%) in rev-vdW-DF2, 0.48 eV (56%) in RPBE. Of 5 differences over 0.3 eV between those cases, r²SCAN+rVV10 had the right sign in 3, and was off by 0.45 eV (55%) on average. One reference was measured in supercritical CO₂, and one is our slope through two measured rates. No barrier of a metal precursor, or on a nitride, was checked. As a rough test of energies, one molecule's ligand exchanges in r²SCAN+rVV10 released this share of a whole cycle's measured heat, which includes the film's condensation: 72% for Al₂O₃.", "In 97 random steps of this kind, searched with one potential, a second search with twice the tries found a path more than 0.1 eV lower, or one with no barrier, in 16, where barriers averaged 0.9 eV. Three slower ones hadn't ended, and neither search can find a mechanism that wasn't among its routes.", "On our structures, mostly of non-metals, VASP's single points repeated 133 of r²SCAN+rVV10's barriers to 0.008 eV on average (1% of their mean size), and 159 reaction energies to 0.012 eV (1%). A finer k-mesh moved such values by under 0.01 eV on average (under 1%), and by 0.17 eV at most.", "Energies are electronic ones, extrapolated to no smearing, with no zero-point, thermal or entropy terms and no spin–orbit coupling. They hold for this slab and coverage, and the slab's size wasn't varied for this case."], "doubts": ["Some of these results are doubtful; see the notes after them."], "reacting_bonds": {"site_and_mechanism": "at an O atom bonded to three Ti, with the proton of a neighbour, an OH bonded to three Ti", "bonds_to_form": ["H94–Cl115", "Ti113–O95"], "bonds_to_break": ["O93–H94"], "bonds_free_to_break_or_stay": ["Ti113–Cl115"]}, "outcome": "One saddle was found on the path. The path's largest rise is from the path's start to the products apart.", "values": [{"quantity": "barrier", "definition": "The energy of the saddle less that of the path's start.", "eV": {"r²SCAN+rVV10": 0.55, "rev-vdW-DF2": 0.49, "RPBE": 0.37}, "agreement": "The slab's 2 methods with dispersion span 0.06 eV, or 11% of r²SCAN+rVV10's value.", "zero_point_term_to_add_eV": {"r²SCAN+rVV10": -0.11}}, {"quantity": "saddle's energy from the gas", "definition": "The energy of the saddle less that of the reactants apart. It's negative where the saddle lies below the gas's level.", "eV": {"r²SCAN+rVV10": -0.36, "rev-vdW-DF2": -0.23, "RPBE": 0.97}, "agreement": "The slab's 2 methods with dispersion agree on the sign, and span 0.13 eV, or 36% of r²SCAN+rVV10's value. RPBE, without dispersion, has the opposite sign to r²SCAN+rVV10.", "zero_point_term_to_add_eV": {"r²SCAN+rVV10": -0.1}}, {"quantity": "reverse barrier", "definition": "The energy of the saddle less that of the path's end.", "eV": {"r²SCAN+rVV10": 0.32, "rev-vdW-DF2": 0.34, "RPBE": 0.5}, "agreement": "The slab's 2 methods with dispersion span 0.02 eV, or 6% of r²SCAN+rVV10's value.", "zero_point_term_to_add_eV": {"r²SCAN+rVV10": 0.0}}, {"quantity": "largest rise", "definition": "Each method's own largest rise from one state to a later one, between the reactants and the products, among the states that it calculated. In r²SCAN+rVV10 it's from the path's start to the products apart.", "eV": {"r²SCAN+rVV10": 0.63, "rev-vdW-DF2": 0.52, "RPBE": 0.97}, "agreement": "The slab's 2 methods with dispersion span 0.11 eV, or 17% of r²SCAN+rVV10's value.", "zero_point_term_to_add_eV": {"r²SCAN+rVV10": -0.16}}, {"quantity": "adsorption energy", "definition": "The energy of the path's start less that of the reactants apart. It's negative where the gas binds, before it reacts. Only places near the reacting sites were searched.", "eV": {"r²SCAN+rVV10": -0.91, "rev-vdW-DF2": -0.72, "RPBE": 0.6}, "agreement": "The slab's 2 methods with dispersion agree on the sign, and span 0.19 eV, or 21% of r²SCAN+rVV10's value. RPBE, without dispersion, has the opposite sign to r²SCAN+rVV10.", "zero_point_term_to_add_eV": {"r²SCAN+rVV10": 0.01}}, {"quantity": "reaction energy", "definition": "The energy of the products apart less that of the reactants apart. It's negative where the step releases energy. The surface after was relaxed from this path's end, and may not be in its lowest form.", "eV": {"r²SCAN+rVV10": -0.28, "rev-vdW-DF2": -0.2, "RPBE": 0.45}, "agreement": "The slab's 2 methods with dispersion agree on the sign, and span 0.08 eV, or 29% of r²SCAN+rVV10's value. RPBE, without dispersion, has the opposite sign to r²SCAN+rVV10.", "zero_point_term_to_add_eV": {"r²SCAN+rVV10": -0.14}}, {"quantity": "reaction energy to the lowest product found", "definition": "The same equation's energy, to the lowest product of a separate search over sites and conformers, which a learned potential proposed and DFT relaxed. No path to that product was calculated. This case's series take this value. Its route or site, before it relaxed: at an OH bonded to three Ti, with that group's own hydrogen, from a start that also touches an O atom bonded to three Ti. In it O85 is bonded to Ti77, Ti76, Ti113 and Ti73; O91 is bonded to Ti79, Ti77, Ti80 and Ti113; Ti113 is bonded to O85, O90, O91, Cl116, Cl117 and Cl115. It's the lower of the two in r²SCAN+rVV10, but in RPBE the product of the plain reaction energy lies lower.", "eV": {"r²SCAN+rVV10": -0.53, "rev-vdW-DF2": -0.4, "RPBE": 0.58}, "agreement": "The slab's 2 methods with dispersion agree on the sign, and span 0.13 eV, or 25% of r²SCAN+rVV10's value. RPBE, without dispersion, has the opposite sign to r²SCAN+rVV10."}, {"quantity": "reaction energy before anything leaves", "definition": "The energy of the path's end less that of the reactants apart.", "eV": {"r²SCAN+rVV10": -0.68, "rev-vdW-DF2": -0.58, "RPBE": 0.47}, "agreement": "The slab's 2 methods with dispersion agree on the sign, and span 0.10 eV, or 15% of r²SCAN+rVV10's value. RPBE, without dispersion, has the opposite sign to r²SCAN+rVV10.", "zero_point_term_to_add_eV": {"r²SCAN+rVV10": -0.1}}, {"quantity": "desorption energy of what leaves", "definition": "The energy of the products apart less that of the path's end. It includes the surface's relaxation afterwards, and no barrier to it was searched for.", "eV": {"r²SCAN+rVV10": 0.4, "rev-vdW-DF2": 0.38, "RPBE": -0.02}, "agreement": "The slab's 2 methods with dispersion agree on the sign, and span 0.02 eV, or 5% of r²SCAN+rVV10's value.", "zero_point_term_to_add_eV": {"r²SCAN+rVV10": -0.05}}], "rate_constants": {"about": "log₁₀ of rates in s⁻¹ over one saddle at one site, by harmonic transition-state theory. Each takes its method's energies, and r²SCAN+rVV10's quantum vibrations of the atoms that the zero-point terms cover, with those under 50 cm⁻¹ raised to that. The spread is that of the methods with dispersion. It isn't the whole error, since tunnelling, other paths, anharmonic motion and the other atoms' entropy are left out. None is given where a barrier is too low for the theory, or from a molecule that the method binds by under 3kT. They haven't been checked against measurements, and aren't rates of growth or etching.", "tables": [{"of": "From the gas over the saddle. It's for a free site and an ideal gas at 1 Torr, and holds while adsorbed molecules mostly desorb again. None is given where they would mostly fill the site.", "rates": [{"celsius": 200, "log10_per_second": {"r²SCAN+rVV10": null, "rev-vdW-DF2": 4.0, "RPBE": -8.8}}, {"celsius": 300, "log10_per_second": {"r²SCAN+rVV10": null, "rev-vdW-DF2": 3.6, "RPBE": -7.0}}, {"celsius": 400, "log10_per_second": {"r²SCAN+rVV10": 4.2, "rev-vdW-DF2": 3.3, "RPBE": -5.8}, "spread_in_decades": 0.9}]}, {"of": "From the path's start over the saddle. The molecule can desorb instead, so this doesn't rank gases by how readily they react.", "rates": [{"celsius": 100, "log10_per_second": {"r²SCAN+rVV10": 7.3, "rev-vdW-DF2": 8.1, "RPBE": null}, "spread_in_decades": 0.8}, {"celsius": 200, "log10_per_second": {"r²SCAN+rVV10": 8.6, "rev-vdW-DF2": 9.3, "RPBE": null}, "spread_in_decades": 0.7}, {"celsius": 300, "log10_per_second": {"r²SCAN+rVV10": 9.5, "rev-vdW-DF2": 10.1, "RPBE": null}, "spread_in_decades": 0.6}, {"celsius": 400, "log10_per_second": {"r²SCAN+rVV10": 10.1, "rev-vdW-DF2": 10.6, "RPBE": null}, "spread_in_decades": 0.5}]}, {"of": "Backwards from the path's end over the saddle. The molecule can desorb instead, so this doesn't rank gases by how readily they react.", "rates": [{"celsius": 100, "log10_per_second": {"r²SCAN+rVV10": 7.5, "rev-vdW-DF2": 7.2, "RPBE": null}, "spread_in_decades": 0.3}, {"celsius": 200, "log10_per_second": {"r²SCAN+rVV10": 8.4, "rev-vdW-DF2": 8.2, "RPBE": null}, "spread_in_decades": 0.2}, {"celsius": 300, "log10_per_second": {"r²SCAN+rVV10": 9.0, "rev-vdW-DF2": 8.8, "RPBE": null}, "spread_in_decades": 0.2}, {"celsius": 400, "log10_per_second": {"r²SCAN+rVV10": 9.4, "rev-vdW-DF2": 9.3, "RPBE": null}, "spread_in_decades": 0.1}]}]}, "states": {"about": "All of these are r²SCAN+rVV10's, unless a key names another method. An atom's number is its place in the cell, and a bonded neighbour is any atom within about 1.3 times the sum of the covalent radii, which at a saddle can be a mere contact. Energies count from the surface before the step, with any arriving gas far away. An imaginary wavenumber is from DFT's curvature along a direction that the optimiser's model gave, so its size is a lower limit. Stiff vibrations are the harmonic ones above 1300 cm⁻¹, of the atoms around the reacting bonds alone. Where a molecule has no bound empty level, its LUMO is a state of its box. The dipole is the whole cell's, and is positive where its positive end is on top.", "in_order": [{"state": "the surface before the step", "is": "a minimum", "lengths_Å": {"O93–H94": 0.96}, "stiff_vibrations_per_cm": [3809], "bonded_neighbours_Å": {"O93": "H94 0.96, Ti83 2.13, Ti82 2.13, Ti79 2.13", "H94": "O93 0.96", "O95": "Ti80 1.97, Ti83 1.97, Ti75 1.97"}, "bader_charges_e": {"O93": -1.31, "H94": 0.61, "O95": -1.23}, "work_function_eV": 3.53, "dipole_e_Å": 1.23}, {"state": "the arriving gas", "is": "a molecule of TiCl₄", "lengths_Å": {"Ti113–Cl115": 2.17}, "bonded_neighbours_Å": {"Ti113": "Cl117 2.17, Cl114 2.17, Cl115 2.17, Cl116 2.17", "Cl115": "Ti113 2.17"}, "bader_charges_e": {"Ti113": 2.03, "Cl115": -0.51}, "homo_lumo_gap_eV": {"r²SCAN+rVV10": 4.07}}, {"state": "the path's start", "is": "a minimum", "energy_eV": -0.91, "lengths_Å": {"H94–Cl115": 2.08, "Ti113–O95": 1.9, "O93–H94": 0.99, "Ti113–Cl115": 2.32}, "stiff_vibrations_per_cm": [3234], "bonded_neighbours_Å": {"O93": "H94 0.99, Ti82 2.09, Ti79 2.10, Ti83 2.11", "H94": "O93 0.99", "O95": "Ti113 1.90, Ti80 2.14, Ti83 2.14, Ti75 2.15", "Ti113": "O95 1.90, Cl116 2.24, Cl115 2.32, Cl114 2.32, Cl117 2.32", "Cl115": "Ti113 2.32"}, "bader_charges_e": {"O93": -1.33, "H94": 0.63, "O95": -1.31, "Ti113": 2.11, "Cl115": -0.58, "sum over the atoms from the gas": -0.18}, "work_function_eV": 5.64, "dipole_e_Å": 0.14}, {"state": "the saddle", "is": "a saddle", "energy_eV": -0.36, "lengths_Å": {"H94–Cl115": 1.33, "Ti113–O95": 1.86, "O93–H94": 1.66, "Ti113–Cl115": 3.19}, "angles_deg": {"O93–H94–Cl115": 165, "Ti113–Cl115–H94": 78, "Cl115–Ti113–O95": 98}, "imaginary_wavenumber_per_cm": 75, "stiff_vibrations_per_cm": [2274], "bonded_neighbours_Å": {"O93": "Ti79 1.99, Ti82 1.99, Ti83 2.02", "H94": "Cl115 1.33", "O95": "Ti113 1.86, Ti80 2.15, Ti75 2.16, Ti83 2.17", "Ti113": "O95 1.86, Cl116 2.20, Cl114 2.23, Cl117 2.24", "Cl115": "H94 1.33"}, "bader_charges_e": {"O93": -1.26, "H94": 0.4, "O95": -1.31, "Ti113": 2.05, "Cl115": -0.42}, "work_function_eV": 5.06, "dipole_e_Å": 0.44}, {"state": "the path's end", "is": "a minimum", "energy_eV": -0.68, "lengths_Å": {"H94–Cl115": 1.32, "Ti113–O95": 1.85, "O93–H94": 3.65, "Ti113–Cl115": 5.66}, "stiff_vibrations_per_cm": [2293], "bonded_neighbours_Å": {"O93": "Ti79 1.94, Ti82 1.95, Ti83 1.98", "H94": "Cl115 1.32", "O95": "Ti113 1.85, Ti80 2.15, Ti75 2.15, Ti83 2.16", "Ti113": "O95 1.85, Cl116 2.17, Cl114 2.21, Cl117 2.21", "Cl115": "H94 1.32"}, "bader_charges_e": {"O93": -1.21, "H94": 0.4, "O95": -1.31, "Ti113": 2.06, "Cl115": -0.44}, "work_function_eV": 5.0, "dipole_e_Å": 0.47}, {"state": "the surface after the step", "is": "a minimum", "lengths_Å": {"Ti113–O95": 1.85}, "bonded_neighbours_Å": {"O93": "Ti82 1.94, Ti79 1.94, Ti83 1.99", "O95": "Ti113 1.85, Ti80 2.15, Ti83 2.15, Ti75 2.15", "Ti113": "O95 1.85, Cl116 2.18, Cl117 2.22, Cl114 2.22"}, "bader_charges_e": {"O93": -1.21, "O95": -1.31, "Ti113": 2.03}, "work_function_eV": 4.79, "dipole_e_Å": 0.58}, {"state": "the leaving gas", "is": "a molecule of HCl", "lengths_Å": {"H94–Cl115": 1.28}, "stiff_vibrations_per_cm": [2972], "bonded_neighbours_Å": {"H94": "Cl115 1.28", "Cl115": "H94 1.28"}, "bader_charges_e": {"H94": 0.29, "Cl115": -0.29}, "homo_lumo_gap_eV": {"r²SCAN+rVV10": 7.77}}]}, "structures": {"about": "Positions in Å of the reacting groups and the atoms that hold them, with the vacuum along +z. The slab is periodic in its plane, so two bonded atoms may be printed a cell apart. The minima and saddles are r²SCAN+rVV10's.", "the path's start": "Ti75 3.40 11.96 14.24; Ti79 0.79 7.46 14.27; Ti80 0.87 10.41 14.23; Ti82 3.48 5.91 14.26; Ti83 3.48 8.99 14.23; O93 2.58 7.45 15.36; H94 2.73 7.55 16.33; O95 2.58 10.44 15.52; Ti113 2.54 10.42 17.43; Cl114 1.41 12.38 17.92; Cl115 3.69 8.47 17.92; Cl116 0.69 9.34 18.08; Cl117 4.44 11.53 18.17", "the saddle": "Ti75 3.40 11.96 14.23; Ti79 0.85 7.47 14.33; Ti80 0.87 10.40 14.22; Ti82 3.46 5.96 14.29; Ti83 3.47 8.94 14.24; O93 2.59 7.45 15.28; H94 3.26 7.39 16.80; O95 2.57 10.44 15.53; Ti113 2.53 10.45 17.39; Cl114 1.51 12.34 17.96; Cl115 3.96 7.64 17.90; Cl116 1.02 9.08 18.21; Cl117 4.54 10.96 18.24", "the path's end": "Ti75 3.41 11.96 14.22; Ti79 0.85 7.47 14.34; Ti80 0.86 10.41 14.22; Ti82 3.46 5.99 14.31; Ti83 3.48 8.92 14.25; O93 2.58 7.46 15.23; H94 2.64 4.20 16.88; O95 2.58 10.43 15.50; Ti113 2.60 10.31 17.34; Cl114 1.12 11.71 18.20; Cl115 2.72 3.79 18.13; Cl116 2.12 8.34 18.13; Cl117 4.55 10.92 18.18"}, "notes_on_the_results": {"doubts": ["The single point of the saddle has a force of 0.20 eV/Å, where the run that made its structure had 0.01.", "The single point of the surface after the step has a force of 0.22 eV/Å, where the run that made its structure had 0.02."]}, "run_times": ["search for the step's paths with the learned potential PET-MAD and D3(BJ) (117 atoms): 3,244 s on 16 vCPUs (AMD EPYC).", "first guesses at the step's saddles with the learned potential PET-MAD and D3(BJ) (117 atoms): 267 s on 16 vCPUs (AMD EPYC).", "searches for saddles and their ends with a learned potential, and not DFT, 3 runs (117 atoms): 10 to 372 s each on one shared H100.", "turning groups about their bonds, with no energies: 2 s on 4 vCPUs (AMD EPYC).", "relaxations with a learned potential, and not DFT, 2 runs (115 to 117 atoms): 25 to 27 s each on one shared H100.", "checks of the proposed structures with the learned potential PET-MAD and D3(BJ), 2 runs (117 atoms): 41 to 143 s each on 8 vCPUs (Intel Xeon).", "r²SCAN+rVV10 relaxation in our DFT code, with the learned potential PET-MAD choosing the steps, 10 runs (112 to 117 atoms): 200 to 912 s each on 16 vCPUs (AMD EPYC, Intel Xeon).", "r²SCAN+rVV10 single point in our DFT code, with a search for lower electronic states, 13 runs (112 to 117 atoms): 584 to 2,356 s each on 16 vCPUs (AMD EPYC, AMD EPYC 9755, Intel Xeon).", "r²SCAN+rVV10 relaxation of a molecule in our DFT code, with the learned potential PET-MAD choosing the steps, 2 runs (2 to 5 atoms): 19 to 23 s each on 8 vCPUs (AMD EPYC, Intel Xeon).", "r²SCAN+rVV10 single point of a molecule in our DFT code, with a search for lower electronic states, 2 runs (2 to 5 atoms): 18 to 27 s each on 8 vCPUs (AMD EPYC, Intel Xeon).", "r²SCAN+rVV10 search for saddles and their ends in our DFT code, with the learned potential PET-MAD choosing the steps (117 atoms): 10,302 s on 16 vCPUs (Intel Xeon).", "r²SCAN+rVV10 relaxation in our DFT code, with the learned potential PET-MAD choosing the steps, 2 runs (117 atoms): 904 to 1,226 s each on 32 vCPUs (Intel Xeon).", "r²SCAN+rVV10 single point in our DFT code, with a search for lower electronic states, 2 runs (117 atoms): 303 to 1,308 s each on 32 vCPUs (AMD EPYC, Intel Xeon).", "search for the lowest product with the learned potential PET-MAD and D3(BJ) (117 atoms): 322 s on 16 vCPUs (AMD EPYC).", "rev-vdW-DF2 single point in our DFT code, with a search for lower electronic states, 2 runs (112 to 115 atoms): 496 to 526 s each on 16 vCPUs (AMD EPYC, AMD EPYC 9755).", "RPBE single point in our DFT code, with a search for lower electronic states, 2 runs (112 to 115 atoms): 374 to 494 s each on 16 vCPUs (AMD EPYC, AMD EPYC 9755).", "rev-vdW-DF2 single point of a molecule in our DFT code, with a search for lower electronic states, 2 runs (2 to 5 atoms): 14 to 17 s each on 8 vCPUs (AMD EPYC, AMD EPYC 9755).", "RPBE single point of a molecule in our DFT code, with a search for lower electronic states, 2 runs (2 to 5 atoms): 7 to 24 s each on 8 vCPUs (AMD EPYC, Intel Xeon).", "rev-vdW-DF2 single points on 4 structures in our DFT code, with a search for lower electronic states (117 atoms): 2,717 s on 16 vCPUs (AMD EPYC).", "RPBE single points on 4 structures in our DFT code, with a search for lower electronic states (117 atoms): 2,577 s on 16 vCPUs (Intel Xeon 6975P-C).", "r²SCAN+rVV10 force constants by finite differences in our DFT code, 5 runs (112 to 117 atoms): 1,773 to 7,444 s each on 16 vCPUs (AMD EPYC, AMD EPYC 9755, Intel Xeon, Intel Xeon 6975P-C).", "r²SCAN+rVV10 force constants by finite differences in our DFT code, 2 runs (2 to 5 atoms): 76 to 121 s each on 8 vCPUs (AMD EPYC, Intel Xeon)."]}